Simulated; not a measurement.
{"formula": "NiGaCr4S8", "space_group": "F-43m", "property": "shifts of the vibrations at Γ with pressure", "method": {"name": "harmonic modes at Γ, from force constants by displacements in r²SCAN, in cells with 2% less and more volume, with the shape and atoms relaxed, in the same magnetic order", "program": "The DFT code, with our own scripts for the modes and their slopes", "known_error": "We haven't tested a magnet's slopes against measurement, but in 14 insulators without moments, half of 62 measured slopes, all under 10 cm⁻¹ per GPa, were met within 0.4."}, "notes": ["A Grüneisen parameter is −d ln ν/d ln V, and a slope is that times the frequency over the bulk modulus, both at zero pressure and 0 K.", "In our tests, two codes' Grüneisen parameters differed by up to 0.15 for lines above 170 cm⁻¹, and mostly by up to 0.4 for those from 90 to 150, and none under 90 was compared. For a line near 90 cm⁻¹ that pressure softens fast, they were −5.9 and −4.4.", "Polar modes are taken at their transverse frequencies.", "The magnetic order lowers the symmetry, and so splits some lines. Their means are given.", "The remaining notes are on the crystal's structure and ground state.", "r²SCAN's large moments can open a gap in a chalcogenide or pnictide of Fe, Co or Ni that is really a metal, as FeSe is, though a real gap may also be over twice as wide.", "r²SCAN can choose the wrong magnetic order, or give one to a crystal that really has none."], "caution": "The crystal's structure or ground state is in some doubt; see the notes after the results.", "values": {"highest_mode_slope_cm-1_per_GPa": 7.3, "highest_mode_gruneisen_parameter": 1.72, "least_gruneisen_parameter_of_modes_from_50_cm-1": 0.0, "modes": [{"frequency_cm-1": 133, "symmetry": "T2", "allowed_in": "Raman and infrared", "gruneisen_parameter": 0.0, "slope_cm-1_per_GPa": 0.0, "kinetic_energy_and_motion": "Ga 42%, Cr 29%, S 27%"}, {"frequency_cm-1": 145, "symmetry": "T1", "allowed_in": "neither Raman nor infrared", "gruneisen_parameter": 0.2, "slope_cm-1_per_GPa": 0.4, "kinetic_energy_and_motion": "Cr 60%, S 40%"}, {"frequency_cm-1": 145, "symmetry": "T2", "allowed_in": "Raman and infrared", "gruneisen_parameter": 1.4, "slope_cm-1_per_GPa": 2.1, "kinetic_energy_and_motion": "Ni 62%, S 18%, Ga 15%"}, {"frequency_cm-1": 204, "symmetry": "E", "allowed_in": "Raman", "gruneisen_parameter": 0.6, "slope_cm-1_per_GPa": 1.3, "kinetic_energy_and_motion": "Cr 81%, S 19%"}, {"frequency_cm-1": 243, "symmetry": "T1", "allowed_in": "neither Raman nor infrared", "gruneisen_parameter": 1.16, "slope_cm-1_per_GPa": 3.0, "kinetic_energy_and_motion": "S 99%"}, {"frequency_cm-1": 247, "symmetry": "T2", "allowed_in": "Raman and infrared", "gruneisen_parameter": 1.66, "slope_cm-1_per_GPa": 4.4, "kinetic_energy_and_motion": "Cr 50%, Ni 23%, S 18%"}, {"frequency_cm-1": 258, "symmetry": "E", "allowed_in": "Raman", "gruneisen_parameter": 1.06, "slope_cm-1_per_GPa": 2.9, "kinetic_energy_and_motion": "S 99%"}, {"frequency_cm-1": 271, "symmetry": "A1", "allowed_in": "Raman", "gruneisen_parameter": 0.47, "slope_cm-1_per_GPa": 1.4, "kinetic_energy_and_motion": "Cr 86%"}, {"frequency_cm-1": 300, "symmetry": "T2", "allowed_in": "Raman and infrared", "gruneisen_parameter": 1.16, "slope_cm-1_per_GPa": 3.8, "kinetic_energy_and_motion": "S 88%"}, {"frequency_cm-1": 312, "symmetry": "T1", "allowed_in": "neither Raman nor infrared", "gruneisen_parameter": 1.25, "slope_cm-1_per_GPa": 4.2, "kinetic_energy_and_motion": "S 61%, Cr 39%"}, {"frequency_cm-1": 317, "symmetry": "E", "allowed_in": "Raman", "gruneisen_parameter": 1.38, "slope_cm-1_per_GPa": 4.7, "kinetic_energy_and_motion": "S 82%, Cr 18%"}, {"frequency_cm-1": 329, "symmetry": "T2", "allowed_in": "Raman and infrared", "gruneisen_parameter": 1.23, "slope_cm-1_per_GPa": 4.4, "kinetic_energy_and_motion": "S 52%, Cr 48%"}, {"frequency_cm-1": 353, "symmetry": "T2", "allowed_in": "Raman and infrared", "gruneisen_parameter": 1.8, "slope_cm-1_per_GPa": 6.8, "kinetic_energy_and_motion": "S 86%; stretches Ga–S"}, {"frequency_cm-1": 382, "symmetry": "A1", "allowed_in": "Raman", "gruneisen_parameter": 1.6, "slope_cm-1_per_GPa": 6.6, "kinetic_energy_and_motion": "S 93%; stretches Ga–S"}, {"frequency_cm-1": 394, "symmetry": "T2", "allowed_in": "Raman and infrared", "gruneisen_parameter": 1.72, "slope_cm-1_per_GPa": 7.3, "kinetic_energy_and_motion": "S 68%, Cr 29%; stretches Ni–S"}, {"frequency_cm-1": 396, "symmetry": "A1", "allowed_in": "Raman", "gruneisen_parameter": 1.72, "slope_cm-1_per_GPa": 7.3, "kinetic_energy_and_motion": "S 93%; stretches Ni–S"}], "bulk_modulus_GPa": 93}, "structure": {"cell": {"a": 9.891}, "sites": [["Ni", "4a", 0, 0, 0], ["Ga", "4c", 0.25, 0.25, 0.25], ["Cr", "16e", 0.6306, 0.6306, 0.6306], ["S", "16e", 0.384, 0.384, 0.384], ["S", "16e", 0.87, 0.87, 0.87]], "relaxed_in": "r²SCAN", "starting_structure": "a guess, made by putting other elements into another crystal's structure, and relaxing or resizing it with learned potentials"}, "ground_state": {"method": "r²SCAN", "program": "dft", "energy_above_hull_meV_per_atom": 0, "magnetic_order": "antiferromagnetic"}, "notes_on_the_results": {"notes": ["A separate calculation of its harmonic spectrum, by frozen waves, found no imaginary mode at its own wavevectors.", "The remaining notes are on the crystal's structure and ground state.", "In its magnetic order, a distortion strains the crystal by up to 2.0% and shifts atoms by up to 0.08 Å, which is averaged out in the structure that is given."]}, "run_times": {"this_property": ["r²SCAN relaxation in a fixed cell, 7 runs (28 atoms, 96 k-points, spin-polarised): from 33 s (1 step) to 62 s (5 steps) on 16 vCPUs (AMD EPYC), summing to 5.2 min.", "r²SCAN finite-difference Γ-point phonons with their ground state, 3 runs (28 atoms, 96 k-points, spin-polarised): 17 to 38 min each on 16 vCPUs, summing to 78 min.", "Together these used 22 vCPU-hours."]}}